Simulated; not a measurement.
{"formula": "C5H9N5S", "space_group": "P2_1/c", "property": "relaxed structure and formation energy", "method": {"name": "r²SCAN+rVV10", "program": "dft", "known_error": "On molecular and organic crystals with hydrogen in our tests, none with a Hubbard U, it put 14 formation energies 0.1 eV per atom below their measured enthalpies, and made volumes 5% too small, on average. Its competing phases and elements may have used any of our builds. Put on one zero, their energies agreed within 0.13 meV per atom in nine of ten, but about one magnetic run in fifty ended in another state."}, "notes": ["The hull is built from a list of measured and predicted phases of these elements, in the same method. Most of those were relaxed by a learned potential and then loosely by DFT, which in a few left the potential's cell as it was.", "The formation energy leaves out zero-point energy, which matters with so much hydrogen, and in our tests those of compounds rich in N–H bonds lay 0.06 to 0.19 eV per atom below their measured enthalpies.", "The cohesive energy is relative to free atoms, and not to free molecules.", "An organic compound can lie far above the hull and still keep, since its bonds change only over high barriers.", "The groups are judged by their atoms' distances, and leave out bonds to metals.", "A label such as C1 counts that element's sites, in the structure's order.", "The formation energy is relative to graphite, H₂ molecules, N₂ molecules and orthorhombic S₈.", "Our list of phases has no other structure of this formula, so none was compared.", "In a crystal of molecules, the gap in r²SCAN+rVV10 was typically 35 to 45% narrower than by G₀W₀ in our tests."], "values": {"formation_energy_eV_per_atom": -0.138, "energy_above_hull_meV_per_atom": 107, "cohesive_energy_eV_per_atom": 4.47, "band_gap_eV": 3.64, "gap_is_direct": true, "least_direct_gap_eV": 3.64, "density_g_per_cm3": 1.62, "volume_Å3_per_atom": 8.76, "magnetic_order": "none", "covalent_groups_of_non_metals_per_formula_unit": {"C5H9N5S": 1}, "dimensions_of_bonding": 0, "is_polar": false, "nearest_neighbours_Å": {"H–N": 1.01, "C–H": 1.09, "C–N": 1.32, "C–C": 1.4, "C–S": 1.77}, "neighbours": {"C1 and C4": "2 N at 1.35 to 1.37 Å and 1 C at 1.40 to 1.41 Å", "C2": "2 N at 1.32 and 1.33 Å (129° apart) and 1 S at 1.77 Å", "C3": "2 C at 1.40 and 1.41 Å and 1 N at 1.42 Å", "C5": "3 H at 1.09 Å and 1 S at 1.80 Å", "H1": "1 N at 1.01 Å, facing 1 S at 2.55 Å (N–H···S 161°)", "H2": "1 N at 1.02 Å, facing 1 N at 2.72 Å (N–H···N 147°)", "H3 and H9": "1 N at 1.01 to 1.02 Å, facing 1 N at 2.29 to 2.41 Å (N–H···N 151 to 163°)", "H4": "1 N at 1.01 Å", "H5, H6 and H7": "1 C at 1.09 Å", "H8": "1 N at 1.02 Å, facing 1 N at 2.06 Å (N–H···N 176°)", "N1 and N3": "2 C at 1.32 to 1.35 Å (115 to 116° apart)", "N2, N4 and N5": "2 H at 1.01 to 1.02 Å (107 to 121° apart) and 1 C at 1.35 to 1.42 Å", "S": "2 C at 1.77 and 1.80 Å (102° apart)"}, "lowest_mixture_of_other_formulas": [{"formula": "C3H6N6", "space_group": "P2_1/c", "share_of_atoms": 0.458, "formation_energy_eV_per_atom": -0.23}, {"formula": "(NH4)2S", "space_group": "Fm-3m", "share_of_atoms": 0.321, "formation_energy_eV_per_atom": -0.377, "structure_is_from": "OQMD"}, {"formula": "C", "share_of_atoms": 0.158}, {"formula": "(NH4)2S5", "space_group": "P2_1/c", "share_of_atoms": 0.062, "formation_energy_eV_per_atom": -0.3, "structure_is_from": "the Materials Project"}], "energy_above_that_mixture_meV_per_atom": 107}, "measured": ["Measured at 120 K: a = 7.782 Å, b = 8.962 Å, c = 12.489 Å and β = 123.09° (Cobo et al., Acta Crystallographica C, 2006; COD 2014404). The relaxed volume is 4.0% smaller. In the measured cell, the relaxed fractional coordinates put every atom but H within 0.06 Å of its measured place, and every H within 0.20 Å. A measured place of H is often rough, above all where it was found with X-rays, which hardly see H and put it too near the atom that it is bonded to.", "Measured: volume 9.12 Å³/atom (120 K, diffraction)."], "structure": {"cell": {"a": 7.727, "b": 8.793, "c": 12.399, "beta": 123.71}, "sites": [["C", "4e", 0.0233, 0.2347, 0.0248], ["C", "4e", 0.0281, 0.5596, 0.3628], ["C", "4e", 0.1911, 0.7458, 0.0611], ["C", "4e", 0.3177, 0.6634, 0.5381], ["C", "4e", 0.3409, 0.56, 0.8404], ["H", "4e", 0.1114, 0.129, 0.4301], ["H", "4e", 0.2298, 0.6595, 0.2257], ["H", "4e", 0.2601, 0.534, 0.1399], ["H", "4e", 0.304, 0.2332, 0.557], ["H", "4e", 0.3756, 0.5767, 0.7673], ["H", "4e", 0.4025, 0.0491, 0.3876], ["H", "4e", 0.4068, 0.6513, 0.9117], ["H", "4e", 0.3899, 0.0918, 0.8981], ["H", "4e", 0.4049, 0.2355, 0.8041], ["N", "4e", 0.1072, 0.1362, 0.1254], ["N", "4e", 0.1639, 0.182, 0.5156], ["N", "4e", 0.2348, 0.5663, 0.4364], ["N", "4e", 0.2859, 0.6448, 0.169], ["N", "4e", 0.4731, 0.1723, 0.8861], ["S", "4e", 0.065, 0.5703, 0.7667]], "relaxed_in": "r²SCAN+rVV10", "before_relaxation": {"source": "a measured one from the Crystallography Open Database", "space_group": "P2_1/c", "cell": {"a": 7.782, "b": 8.962, "c": 12.489, "beta": 123.09}, "sites": [["C", "4e", 0.0216, 0.2338, 0.0261], ["C", "4e", 0.0296, 0.5606, 0.3629], ["C", "4e", 0.1886, 0.7476, 0.0576], ["C", "4e", 0.3145, 0.6621, 0.5354], ["C", "4e", 0.3339, 0.5571, 0.8382], ["H", "4e", 0.111, 0.14, 0.4415], ["H", "4e", 0.2409, 0.6595, 0.2161], ["H", "4e", 0.2623, 0.5533, 0.1392], ["H", "4e", 0.2796, 0.2287, 0.5516], ["H", "4e", 0.3659, 0.5695, 0.7729], ["H", "4e", 0.3833, 0.0404, 0.3794], ["H", "4e", 0.4012, 0.6361, 0.9024], ["H", "4e", 0.4074, 0.1013, 0.8987], ["H", "4e", 0.421, 0.2221, 0.818], ["N", "4e", 0.1055, 0.1371, 0.1259], ["N", "4e", 0.1607, 0.1829, 0.5162], ["N", "4e", 0.2339, 0.5658, 0.4356], ["N", "4e", 0.2825, 0.6472, 0.1638], ["N", "4e", 0.4787, 0.1702, 0.8894], ["S", "4e", 0.0607, 0.5682, 0.7643]]}}, "notes_on_the_results": {"notes": ["DFT reaches this structure both by itself and after a learned potential has taken the relaxation's first steps. No distortion of lower symmetry was looked for, except any that an order of spins or orbitals brings, so the crystal may be unstable against one.", "The strongest bonds, judged by their lengths, form separate C₅H₉N₅S groups, and the shortest contact between those is H–N at 2.06 Å. Between atoms other than H it is N–N at 3.07 Å.", "No moments survive from a start with parallel spins.", "The band gap is direct, at Γ. The valence bands are as high at a point near k = (0, 0.22, 0), to within 0.01 eV. Here k is in the reciprocal axes of the conventional cell."]}, "run_times": {"relaxation_and_ground_state": ["The learned potential PET-MAD, first guess at the structure, which DFT may not use (80 atoms): 50 s on 4 vCPUs (AMD EPYC).", "r²SCAN+rVV10 single point, 2 runs (80 atoms, spin-polarised): 23 s (12 k-points) and 25 s (18 k-points) on 16 vCPUs (Intel Xeon).", "r²SCAN+rVV10 relaxation, 4 runs (80 atoms): from 15 s (12 k-points, 10 steps) to 26 s (12 k-points, 15 steps) on 16 vCPUs (AMD EPYC), summing to 79 s.", "r²SCAN+rVV10 single point with band energies, 2 runs (80 atoms, 18 k-points): 10 s (bands at 14 k-points) and 25 s (bands at 60 k-points) on 16 vCPUs (AMD EPYC).", "Together these used 47 vCPU-minutes."]}}